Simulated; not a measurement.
{"formula": "TiP", "space_group": "P6_3/mmc", "property": "Bader charges", "method": {"name": "r²SCAN, with Bader's analysis of the density", "program": "our DFT code", "known_error": "In our tests on over 100 crystals, our DFT code's and VASP's mean charges of an element differed by 0.01 e in the median, and by about 0.3 e at most, in perchlorates, where our DFT code's match a calculation with all the electrons."}, "notes": ["Sites are numbered by element in the order of the structure's list, and are given only where an element's atoms differ by 0.05 e or more.", "A Bader charge is not an oxidation state: in a salt it's usually smaller, and in an alloy it also counts how the atoms share the space.", "Our own script averages the atoms' charges, and gives any maximum of the density on a bond between two like atoms of a non-metal or metalloid to those atoms.", "Electrons between the atoms, as in an electride, count as an atom's unless the density has a maximum there."], "caution": "The crystal's structure or ground state is in some doubt; see the notes after the results.", "values": {"mean_charges_e": {"Ti": 1.52, "P": -1.52}, "charges_of_unlike_sites_e": {"P1": -1.62, "P2": -1.41}, "mean_basin_volumes_Å3": {"Ti": 9.6, "P": 21.4}}, "structure": {"cell": {"a": 3.498, "c": 11.677}, "sites": [["Ti", "4f", "1/3", "2/3", 0.6165], ["P", "2a", 0, 0, 0], ["P", "2c", "1/3", "2/3", 0.25]], "relaxed_in": "r²SCAN", "starting_structure": "a calculated one from the Materials Project"}, "ground_state": {"method": "r²SCAN", "program": "our DFT code", "energy_above_hull_meV_per_atom": 0, "magnetic_order": "none"}, "notes_on_the_results": {"notes": ["The remaining notes are on the crystal's structure and ground state.", "Learned potentials relaxed some other structures of this formula and put them higher, and DFT didn't calculate them, so one may still be lower."]}, "run_times": {"this_property": ["Our DFT code, r²SCAN single point with Bader charges (8 atoms, 980 k-points): 19 s on 4 vCPUs (Intel Xeon)."]}}